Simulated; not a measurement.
{"formula": "La10Sn3Bi3", "space_group": "P-62m", "property": "plasma frequency and Fermi velocity", "method": {"name": "r²SCAN", "program": "The DFT code and BoltzTraP2 26.3.1", "known_error": "In our tests on 28 metals, its plasma frequencies missed the measured ones by 13% in the median and were mostly too high, most of all in the magnets Fe and FeSn, at 1.7 and 2.6 times the measured."}, "notes": ["BoltzTraP2 interpolated the bands from 240 irreducible k-points. The sums over the Fermi surface are at 300 K, without spin–orbit coupling. The plasma frequency is Drude's, unscreened. All electrons are taken to have one mean free path λ, which isn't calculated. Correlations that make electrons heavier are left out.", "These are the figures of the magnetic order that is given, and can change much with that order.", "The remaining notes are on the crystal's structure and ground state.", "r²SCAN can give a metal moments that are too large, or that the real one lacks, and can choose the wrong order."], "values": {"plasma_frequency_eV": 1.82, "rms_fermi_velocity_1e5_m_per_s": 2.71, "resistivity_times_mean_free_path_1e-16_ohm_m2": 50.1, "lowest_plasma_frequency_eV": 1.5, "highest_plasma_frequency_eV": 2.33, "resistivity_times_mean_free_path_along_best_axis_1e-16_ohm_m2": 35.6, "resistivity_times_mean_free_path_along_worst_axis_1e-16_ohm_m2": 62.7, "spin_polarisation_of_current_percent": 74}, "structure": {"cell": {"a": 9.697, "c": 6.837}, "sites": [["La", "3f", 0.2576, 0, 0], ["La", "3g", 0.7414, 0, 0.5], ["La", "4h", "1/3", "2/3", 0.2446], ["Sn", "3f", 0.616, 0, 0], ["Bi", "3g", 0.3836, 0, 0.5]], "relaxed_in": "r²SCAN", "starting_structure": "a calculated one from the Alexandria database"}, "ground_state": {"method": "r²SCAN", "program": "dft", "energy_above_hull_meV_per_atom": 3, "magnetic_order": "ferromagnetic"}, "notes_on_the_results": {"notes": ["The plasma frequency is 1.50 eV in the ab plane and 2.33 along c, with a root mean square of 1.82.", "The resistivity times λ is 62.7 × 10⁻¹⁶ Ω m² in the ab plane and 35.6 along c, with a harmonic mean of 50.1.", "The mean plasma frequency is 1.70 eV for the majority spin and 0.66 eV for the minority spin, which add in squares. In these sums the two spins have 0.25 and 0.36 states per eV and atom, with root-mean-square velocities of 3.95 and 1.27 × 10⁵ m/s. With one relaxation time, the current's spin polarisation is 74%, in favour of the majority spin."]}, "run_times": {"this_property": ["r²SCAN single point with band energies, 7 runs (16 atoms, 200 k-points, spin-polarised): from 71 s (bands at 20 k-points) to 5.0 min (bands at 320 k-points) on 16 vCPUs (AMD EPYC), summing to 23 min.", "BoltzTraP2, band interpolation and Boltzmann transport, 4 runs (16 atoms): from 4 s (17 bands, 20 irreducible k-points) to 6 s (19 bands, 240 irreducible k-points) on 4 vCPUs (AMD EPYC), summing to 19 s.", "Together these used 6.0 vCPU-hours."]}}